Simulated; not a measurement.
{"formula": "MgAl2Te4", "space_group": "I-4", "property": "second-order optical susceptibility", "method": {"name": "r²SCAN perturbation theory to third order, for the electrons at low frequency with the ions held, on the structure from r²SCAN+rVV10", "program": "The DFT code, with our own scripts for the figures over directions", "known_error": "In our tests on 17 crystals with gaps over 1.5 eV in r²SCAN, a main entry was typically 15% from the one measured with infrared light and at worst 3 times it, in NaNO₂, and small entries were far rougher."}, "notes": ["The response has local fields but no excitons, and keeps r²SCAN's own gap, which is about 2.6 eV on its k-mesh, though a mesh can miss the band edges.", "d is half of χ⁽²⁾, in Voigt's notation with x, y and z along a, b and c. Symmetry, and Kleinman's at low frequency, gives the entries that aren't listed, and all change sign in the inverted crystal.", "A powder's d is Kurtz and Perry's root mean square over orientations, which ignores phase matching. The largest d is a size, without its sign.", "Miller's ratio is the powder's d over the cube of the mean linear susceptibility.", "The values leave out spin–orbit coupling.", "The remaining notes are on the crystal's structure and ground state.", "The gap in r²SCAN+rVV10 is typically 20 to 30% too narrow, by our tests.", "With spin–orbit coupling a gap in r²SCAN+rVV10 is usually too narrow, so it needn't be nearer the real one than the gap without."], "caution": "The crystal's structure or ground state is in some doubt; see the notes after the results.", "structure": {"cell": {"a": 6.194, "c": 11.756}, "sites": [["Mg", "2a", 0, 0, 0], ["Al", "2b", 0, 0, 0.5], ["Al", "2c", 0, 0.5, 0.25], ["Te", "8g", 0.23, 0.2462, 0.6359]], "relaxed_in": "r²SCAN+rVV10", "starting_structure": "a calculated one, made by putting other elements into a structure from the Materials Project or the Crystallography Open Database and relaxing it with the learned potential PET-OMat"}, "values": {"powder_d_pm_per_V": 23.7, "largest_d_with_pump_and_harmonic_polarised_alike_pm_per_V": 32.4, "light_polarised_for_that_d": "at θ = 55° from z and φ = −38° from x", "d_pm_per_V": {"d14": 27.2, "d31": -6.88}, "refractive_indices_for_light_polarised": {"across c": 2.507, "along c": 2.547}, "miller_ratio_pm_per_V": 0.155}, "ground_state": {"method": "r²SCAN+rVV10", "program": "dft", "energy_above_hull_meV_per_atom": 0, "magnetic_order": "none"}, "notes_on_the_results": {"notes": ["The remaining notes are on the crystal's structure and ground state.", "Learned potentials relaxed some other structures of this formula and put them higher, and DFT didn't calculate them, so one may still be lower."]}, "run_times": {"this_property": ["r²SCAN DFPT Raman tensors and χ⁽²⁾ with their ground state (7 atoms, 4×4×4 k-mesh, 7×7×7 k-mesh for the density and further k-points of its own for the field's response): 3.0 min on 16 vCPUs (AMD EPYC)."]}}